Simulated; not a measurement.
{"step": "Sc(acac)3* → Sc(acac)2* + acac*", "covered_by": "H*, 14 in the cell, or 6.9 a nm²", "abbreviations": {"acac": "acetylacetonate, C5H7O2"}, "face": "Al₃Sc(111)", "about": "Part of a network of reactions for the thermal atomic layer deposition of Al3Sc on itself. The slab was cut from the crystal at rev-vdW-DF2's lattice (a = 4.094 Å), and is 7.3 Å thick, with its lowest 50% of atoms held and Al and Sc outermost. In rev-vdW-DF2 it had the lowest surface energy of 9 endings of 5 low-index faces that aren't polar, each in its smallest cell, at chemical potentials midway between those of the film's equilibria with its two neighbouring solids. In rev-vdW-DF2's tests of this slab with Cl, CO and an adatom, a finer k-mesh than the energies' moved an energy of adsorption by up to 0.03 eV (2.3%), a wider cell (where the site was the same) by 0.04 eV (2.8%), and more held layers by 0.11 eV (7.6%), where the percentages are of those energies' mean size.", "method": "Plane-wave PAW DFT in our DFT code. rev-vdW-DF2 made the structures and vibrations, from starts that learned potentials proposed, and r²SCAN+rVV10, optB88-vdW and RPBE are single points on those structures. optB88-vdW is close kin to rev-vdW-DF2, so their agreement shows little. RPBE has no dispersion, so it binds large fragments too weakly, to the slab and to each other. A star marks what is adsorbed. Energies are electronic, with no zero-point energy unless they say so. PET-MAD ran with D3 dispersion. The slab is Al84Sc28, with its lowest 56 atoms held, in a cell of 2.03 nm² by 27.5 Å, with a dipole correction. Its k-mesh is 2×2 shifted for structures and 2×2 shifted for energies, which are extrapolated from a Gaussian smearing of 0.2 eV. Each energy had a search for lower electronic states. rev-vdW-DF2's also tested for a magnet, and the other methods have spin only where it found one. In a bond or a structure the slab's atoms are marked (s) and the layer's (l), and z is from the slab's highest atom under the layer alone. Atoms count as bonded within 1.22 times the sum of their covalent radii plus 0.1 Å, and hollows of different stacking aren't told apart. Wavenumbers are with the slab held still, so by the reduced mass the stretch of a bond to one of its atoms is too low, by up to about half where that atom is much the lighter. The layer is held still too, so the stretch of a heavy atom's bond to one of its light atoms can be several times too low. The layer's copies are spectators, and whatever the equation names is added to them. Every structure has that same count, which stay whole on the slab but are arranged anew, and its energy is taken against the layer alone, as its own search arranged it, which needn't be the lowest way. What is added can squeeze the spectators into the rest of a small cell, which can cost more than on a wide face at this coverage. Only a metal atom that is added, bare or in a complex, may bond to spectators, and not if one of its ligands is their like. Any other bond to one counts as another species, and so as another step. Whether such a layer would form, or last at a process's temperature, isn't tested here. Each reactant and product is at its lowest found, in a cell of its own with the whole layer. But Sc(acac)3* was sought by landing the free molecule, so a lower form may lie behind a barrier. A path may pass through such a form, and the values still count from the given one.", "the_layer_alone_in_rev-vdW-DF2": {"copies_by_their_bonds": {"H to 2 Al and 1 Sc": 14}}, "search": "The learned potential PET-MAD began 32 scans, tried tops in 96 further arrangements of the spectators, and refined the lowest. DFT tried 3 of its lowest paths, and a lower one may exist. Moves between sites, of the spectators too, are taken to be faster than the step.", "known_errors": ["Against 15 barriers of small molecules on Ru, Rh, Ir and NiAl, derived from measurements (three are those of functionals that match molecular beams, one of them RPBE), the mean absolute error was 0.41 eV (46% of the mean size) in rev-vdW-DF2, 0.50 (55%) in r²SCAN+rVV10, 0.35 (39%) in optB88-vdW and 0.16 (18%) in RPBE. On average rev-vdW-DF2 put the 7 from the gas 0.56 eV (77%) too low, the 5 splittings on the surface 0.29 eV (31%) too low and the 3 recombinations 0.28 eV (22%) too high. In rev-vdW-DF2, 29 differences between them of over 0.2 eV (0.87 on average) were 58% off, and 86% had the right sign. So rev-vdW-DF2 missed our pass mark (0.2 eV and 25%, with differences under 50% off and 85% right in sign). RPBE met it. Trends between faces are barely tested. No measured case had a halogen, a precursor or a large ligand, or was on Mo or a silicide.", "In all 26 whole reactions that were checked against tabulated enthalpies (of metal halides, carbonyls and RuO₄), all four methods put the way from the gaseous precursor to the film too far uphill, by a mean 1.6 to 1.9 eV a molecule (47% to 57% of the mean size). Their spread doesn't show this error, and how it's shared among the steps is unknown.", "That check is of clean faces. Among spectators only two values were checked, water's binding among O on Ru and CO's barrier to burning among O on Rh (with 0.44 of a layer, against the measured 0.5), and the mean absolute error was 0.18 eV (20% of the mean size) in rev-vdW-DF2, 0.33 (37%) in r²SCAN+rVV10, 0.18 (21%) in optB88-vdW and 0.27 (30%) in RPBE. These are too few for a pass.", "A lower arrangement may exist. A fragment that is no step's reactant has seldom had such a start.", "Of 161 random states and tops on covered faces, a search twice as long from another seed found one lower by over 0.1 eV for 29 (18%), by 1.12 eV at most, and only a higher one for 25. It found one for 1 of the 2 that had none.", "In 14 random cases with no spin in the narrower cells, VASP's r²SCAN+rVV10 gave the saddles' heights over their two ends within 0.008 eV of this program's on average (1.0% of their mean size), and 0.04 eV at worst."], "outcome": "The top is a saddle that was converged on DFT's forces, with a negative curvature along its mode. DFT relaxations from its two sides gave the structures before and after it. Those could stop at 0.05 eV/Å, so either may be a shelf and no true minimum. It's the highest point of a path of several stages, not all of which DFT followed.", "top_above_the_reactants_eV": {"covered": {"rev-vdW-DF2": 1.16, "r²SCAN+rVV10": 1.4, "optB88-vdW": 1.19, "RPBE": 0.74, "range": "0.66 eV, 59% of their mean size (0.24 eV without RPBE)"}, "clean": {"rev-vdW-DF2": 0.54, "r²SCAN+rVV10": 0.72, "optB88-vdW": 0.58, "RPBE": 0.24}}, "top_above_the_free_molecule_eV": {"covered": {"rev-vdW-DF2": -1.06, "r²SCAN+rVV10": -0.91, "optB88-vdW": -1.34, "RPBE": 2.22, "range": "3.56 eV, 258% of their mean size (0.43 eV without RPBE)", "signs": "differ, but only by RPBE's"}, "clean": {"rev-vdW-DF2": -2.37, "r²SCAN+rVV10": -2.38, "optB88-vdW": -2.57, "RPBE": 0.96}}, "rise_of_the_top_from_the_clean_face_eV": {"rev-vdW-DF2": 1.31, "r²SCAN+rVV10": 1.47, "optB88-vdW": 1.23, "RPBE": 1.27, "range": "0.24 eV, 18% of their mean size (0.24 eV without RPBE)", "signs": "agree"}, "entrance": "PET-MAD pressed the molecule through the layer onto the slab and lifted it off in several ways, and DFT relaxed only the highest point of the lowest one or two, with the height of its centre held and springs that keep its bonds from stretching far, which can raise it. A point whose layer then moved by over 0.8 Å is passed over, so the easiest way in may be lower. It lay 3.0 Å from the slab, and at -0.49 eV against the free molecule in rev-vdW-DF2. So no clear barrier over the gas was seen, but the potential may hide one further in.", "rates": {"about": "By transition-state theory, at kT/h over the highest in free energy of the top and the two sides, with no tunnelling, diffusion or count of equivalent paths. Where two fragments meet, a constant is per site, and is to be multiplied by both coverages. The adsorbate's atoms vibrate harmonically on a rigid slab, with imaginary modes and those under 50 cm⁻¹ raised to that, which understates the entropy of what is loosely bound. They leave out the layer's own vibrations and the entropy of its arrangements. The products apart have no energy here, so no rise to them is counted.", "°C": [200, 300, 400], "forward": {"rev-vdW-DF2_zero_point_change_to_the_top_eV": -0.03, "rev-vdW-DF2_prefactor_over_the_top_at_300_°C_per_s": "4.4e+13", "log10_rate_constant_per_s": {"rev-vdW-DF2": [1.4, 3.6, 5.2], "r²SCAN+rVV10": [-1.1, 1.5, 3.4], "optB88-vdW": [1.2, 3.4, 5.0], "RPBE": [5.9, 7.3, 8.3], "range": [7.0, 5.8, 4.9], "range_without_RPBE": [2.5, 2.1, 1.8]}}, "from_the_gas": {"about": "Of an ideal gas that is trapped at every collision, and then either leaves or takes this step, on 15 sites a nm². It assumes a free way to where the path begins, which may be a ready hole in the layer, so the real chance may be orders of magnitude lower.", "collisions_per_site_and_s_at_10_Pa": [4400.0, 4000.0, 3700.0], "log10_chance_per_collision_if_the_way_in_is_free": {"rev-vdW-DF2": [0.0, -0.1, -0.7], "r²SCAN+rVV10": [0.0, -0.7, -1.8], "optB88-vdW": [0.0, 0.0, 0.0], "RPBE": [-32.3, -28.2, -25.2], "range": [32.3, 28.2, 25.2], "range_without_RPBE": [0.0, 0.7, 1.8]}}}, "in_rev-vdW-DF2": {"apart": {"Sc(acac)3*": "Sc to 3 Al; C to 1 Sc (×3); O to 1 Al (×2); C to 1 Al; O to 1 Al and 1 Sc; O to 1 Sc"}, "along_the_path": {"before": {"eV_against_the_top_on_the_structures_mesh": -0.25, "parting_Sc1–O29_Å": 2.22, "bonded": "Sc to 3 Al and 2 Sc; O to 1 Sc (×3); O to 1 Al (×2); C to 1 Sc (×2)"}, "top": {"eV_against_the_top_on_the_structures_mesh": 0.0, "parting_Sc1–O29_Å": 2.96, "bonded": "Sc to 3 Al and 1 Sc; O to 1 Sc (×3); O to 1 Al (×2); C to 1 Sc (×2)"}, "after": {"eV_against_the_top_on_the_structures_mesh": -0.29, "parting_Sc1–O29_Å": 3.93, "bonded": "Sc to 3 Al and 1 Sc; O to 1 Sc (×2); O to 1 Al and 1 Sc; C to 1 Sc (×2); O to 1 Al (×2); C to 1 Al and 1 Sc"}}, "at_the_top": {"bonds_to_the_slab_Å": {"Sc1–Al(s)": [2.81, 2.97, 3.17], "Sc1–Sc(s)": [3.54], "O7–Sc(s)": [2.4], "O21–Sc(s)": [2.09], "O29–Sc(s)": [2.19], "O35–Al(s)": [1.95], "C36–Sc(s)": [2.48], "C38–Sc(s)": [2.6], "O43–Al(s)": [1.93]}, "own_bonds_Å": {"C2–C6": 1.49, "Sc1–O7": 2.19, "C6–O7": 1.31, "C6–C8": 1.41, "C8–C10": 1.4, "C10–C11": 1.5, "Sc1–O15": 2.01, "C10–O15": 1.3, "C16–C20": 1.5, "C20–O21": 1.29, "C20–C22": 1.41, "C22–C24": 1.39, "C24–C25": 1.5, "C24–O29": 1.32, "C30–C34": 1.5, "Sc1–O35": 2.14, "C34–O35": 1.39, "C34–C36": 1.39, "C36–C38": 1.45, "C38–C39": 1.52, "Sc1–O43": 2.04, "C38–O43": 1.43}, "bader_charge_e": -2.16, "bader_charges_e": {"Sc1": 1.84, "C2": -0.0, "C6": 0.69, "O7": -1.23, "C8": -0.05, "C10": 0.71, "C11": 0.02, "O15": -1.19, "C16": 0.01, "C20": 0.75, "O21": -1.22, "C22": -0.04, "C24": 0.65, "C25": 0.01, "O29": -1.27, "C30": 0.03, "C34": 0.4, "O35": -1.34, "C36": -0.15, "C38": 0.15, "C39": 0.03, "O43": -1.31}, "work_function_eV": {"the_layer_alone": 4.2, "with_it": 3.09}, "wavenumbers_cm-1": "83i 31 42 45 55 59 77 84 100 112 114 116 125 126 132 140 152 154 162 174 178 184 187 192 208 215 226 227 236 241 242 251 265 284 305 353 357 392 400 402 409 430 439 487 508 513 514 536 558 624 625 634 637 646 779 785 796 812 832 910 914 927 933 941 993 994 995 997 1000 1002 1006 1008 1010 1013 1017 1043 1152 1157 1178 1201 1254 1261 1283 1319 1332 1343 1344 1347 1348 1350 1355 1392 1395 1403 1410 1410 1416 1416 1418 1421 1422 1429 1441 1460 1461 1514 1517 1517 2884 2898 2900 2920 2931 2933 2943 2969 2978 2981 2984 2991 3025 3028 3033 3035 3041 3047 3068 3095 3108", "to_the_nearest_spectators_Å": ["H41–H(l) 2.03", "H31–H(l) 2.11", "O7–H(l) 2.53"], "structure_Å": "Sc1 0.00 0.00 2.28; C2 -4.30 0.81 3.40; H3 -4.39 1.72 2.78; H4 -4.84 0.01 2.85; H5 -4.78 0.97 4.37; C6 -2.86 0.43 3.54; O7 -2.15 0.36 2.44; C8 -2.36 0.13 4.82; H9 -3.06 0.22 5.65; C10 -1.06 -0.27 5.14; C11 -0.66 -0.58 6.55; H12 0.16 0.08 6.85; H13 -1.50 -0.47 7.25; H14 -0.28 -1.61 6.60; O15 -0.12 -0.40 4.25; C16 3.75 -3.50 4.22; H17 4.38 -2.60 4.11; H18 3.49 -3.63 5.28; H19 4.35 -4.35 3.88; C20 2.53 -3.37 3.35; O21 2.76 -3.16 2.10; C22 1.24 -3.52 3.87; H23 1.13 -3.77 4.93; C24 0.07 -3.33 3.14; C25 -1.28 -3.54 3.74; H26 -1.78 -4.38 3.23; H27 -1.93 -2.66 3.59; H28 -1.22 -3.76 4.82; O29 0.07 -2.93 1.88; C30 4.13 0.62 3.13; H31 4.66 -0.20 2.62; H32 4.83 1.44 3.31; H33 3.79 0.22 4.11; C34 2.92 1.07 2.37; O35 2.11 0.03 1.94; C36 2.47 2.38 2.44; H37 3.16 3.08 2.92; C38 1.20 2.94 2.05; C39 0.70 4.00 3.03; H40 0.54 3.53 4.02; H41 -0.24 4.45 2.71; H42 1.45 4.80 3.14; O43 0.18 1.97 1.79; Sc(s) -2.72 0.80 0.16; Al(s) 2.20 -0.16 0.00; Al(s) -0.56 -1.05 -0.26; Al(s) 0.04 1.75 -0.12; Sc(s) 1.63 -3.03 0.35; Sc(s) 2.81 2.78 0.03; H(l) -1.03 4.79 0.87; H(l) 5.47 -1.43 1.11; H(l) -2.29 2.53 1.14"}}, "notes": ["In RPBE the reactant lies above the free molecule at this structure, so barriers and rates from that state mean little there."], "run_times": ["a search for a fragment's layers with the learned potential PET-MAD (160 atoms): 3,886 s on 16 vCPUs (AMD EPYC).", "anneals by molecular dynamics, and relaxations with a learned potential, and not DFT (126 atoms): 134 s on one shared H100.", "relaxations with a learned potential, and not DFT (126 atoms): 1 s on one shared H100.", "rev-vdW-DF2 relaxation of a slab in our DFT code, 5 runs (126 atoms): 63 to 118 s each on 16 vCPUs (AMD EPYC, Intel Xeon).", "rev-vdW-DF2 single point on a slab in our DFT code, with a search for lower electronic states, 4 runs (126 to 169 atoms): 46 to 339 s each on 16 vCPUs (AMD EPYC, Intel Xeon).", "a search for a fragment's poses with the learned potential PET-MAD (155 atoms): 2,924 s on 16 vCPUs (AMD EPYC).", "a search for a step's saddles with the learned potential PET-MAD, 2 runs (155 to 169 atoms): 3,949 to 4,273 s each on 16 vCPUs (AMD EPYC, Intel Xeon).", "a search for a fragment's poses among spectators with the learned potential PET-MAD (169 atoms): 2,094 s on 16 vCPUs (AMD EPYC).", "rev-vdW-DF2 search for a saddle and its ends in our DFT code, with the learned potential PET-MAD choosing the steps (169 atoms): 1,751 s on 16 vCPUs (AMD EPYC).", "r²SCAN+rVV10 single point on a slab in our DFT code, with a search for lower electronic states, 2 runs (126 to 169 atoms): 152 to 376 s each on 16 vCPUs (AMD EPYC, Intel Xeon).", "optB88-vdW single point on a slab in our DFT code, with a search for lower electronic states, 2 runs (126 to 169 atoms): 50 to 51 s each on 16 vCPUs (AMD EPYC, Intel Xeon).", "RPBE single point on a slab in our DFT code, with a search for lower electronic states, 2 runs (126 to 169 atoms): 40 to 50 s each on 16 vCPUs (AMD EPYC, Intel Xeon).", "rev-vdW-DF2 force constants of an adsorbate by finite differences in our DFT code, 8 runs (169 atoms): 724 to 2,110 s each on 16 vCPUs (AMD EPYC, Intel Xeon)."]}